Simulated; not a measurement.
{"formula": "Li2SO4·H2O", "space_group": "P2_1", "property": "relaxed structure and ground state", "method": {"name": "BLYP", "program": "dft", "in_general": "The crystal is relaxed with density functional theory in a plane-wave PAW code, using BLYP, a GGA functional, with spin. DFT starts from a learned potential's guess (PET-MAD or PET-OMat) where that lies near the starting structure, and from the starting structure too where the guess goes far. A few collinear magnetic orders are tried wherever a moment survives, and the relaxation keeps the starting symmetry unless such an order lowers it. All this is at 0 K, for perfectly ordered crystals, without zero-point energy, spin–orbit coupling, a Hubbard U or long-range dispersion forces."}, "structure": {"cell": {"a": 5.593, "b": 4.965, "c": 8.346, "beta": 107.48}, "sites": [["Li", "2a", 0.0589, 0, 0.3965], ["Li", "2a", 0.1938, 0.5167, 0.0042], ["H", "2a", 0.4607, 0.8638, 0.3166], ["H", "2a", 0.4926, 0.6034, 0.5509], ["S", "2a", 0.2044, 0.0199, 0.7916], ["O", "2a", 0.0724, 0.1324, 0.6202], ["O", "2a", 0.0955, 0.1475, 0.918], ["O", "2a", 0.1605, 0.7208, 0.7896], ["O", "2a", 0.4076, 0.9412, 0.4086], ["O", "2a", 0.4773, 0.0829, 0.8343]], "relaxed_in": "BLYP", "starting_structure": "a measured one from the Crystallography Open Database", "before_relaxation": {"space_group": "P2_1", "cell": {"a": 5.454, "b": 4.857, "c": 8.173, "beta": 107.37}, "sites": [["Li", "2a", 0.0609, 0, 0.3943], ["Li", "2a", 0.1967, 0.5103, 0.0062], ["H", "2a", 0.4673, 0.9042, 0.3082], ["H", "2a", 0.4955, 0.643, 0.5634], ["S", "2a", 0.2076, 0.0134, 0.7922], ["O", "2a", 0.0662, 0.1273, 0.6217], ["O", "2a", 0.1003, 0.1364, 0.9217], ["O", "2a", 0.169, 0.7148, 0.7896], ["O", "2a", 0.4127, 0.9854, 0.397], ["O", "2a", 0.478, 0.0844, 0.8297]]}}, "values": {"volume_Å3_per_atom": 11.05, "density_g_per_cm3": 1.92, "formation_energy_eV_per_atom": -1.622, "band_gap_eV": 5.51, "least_direct_gap_eV": 5.51, "magnetic_order": "none"}, "measured": ["Measured at an unlisted temperature: a = 5.454 Å, b = 4.857 Å, c = 8.173 Å and β = 107.37° (Smith et al., The Journal of Chemical Physics, 1968; COD 1008190). The relaxed volume is 7.0% larger. In the measured cell, the relaxed fractional coordinates put every atom within 0.21 Å of its measured place."], "notes_on_the_results": {"notes": ["Relaxed Li₂SO₄·H₂O: space group P2_1, 20 atoms in the primitive cell, 11.05 Å³ per atom, 1.92 g/cm³", "Neighbours: Li1 has 4 O (1 at 1.94, 2 at 1.96 and 1 at 1.99 Å) [LiO₄ tetrahedron, angles 102 to 120°]. Li2 has 4 O (1 at 1.95, 1 at 1.99 and 2 at 2.02 Å) [LiO₄ tetrahedron, angles 102 to 120°]. H1 has 1 O at 0.98 Å, and faces 1 O at 1.98 Å (O–H···O 158°). H2 has 1 O at 0.98 Å, and faces 1 O at 2.03 Å (O–H···O 153°). S has 4 O (1 at 1.49, 1 at 1.50 and 2 at 1.51 Å). O1, O2 and O3 have 1 S at 1.50 to 1.51 Å and 2 Li at 1.96 to 2.02 Å. O4 has 2 H at 0.98 Å (108° apart) and 1 Li at 1.94 Å. O5 has 1 S at 1.49 Å and 1 Li at 1.95 Å. The shortest Li–Li distance is 3.20 Å.", "Formation energy: −1.622 eV per atom, from bcc Li (space group Im-3m), H₂ molecules, orthorhombic S₈ (space group Fddd) and O₂ molecules.", "Magnetism: no moments survive from a start with parallel spins.", "Band gap (BLYP): 5.51 eV, direct, at Γ."]}, "run_times": {"this_calculation": ["BLYP single point, 2 runs (20 atoms): 12 s (48 k-points, spin-polarised) and 19 s (200 k-points) on 4 vCPUs (AMD EPYC).", "BLYP relaxation (20 atoms, 48 k-points, 12 steps): 51 s on 4 vCPUs (AMD EPYC).", "BLYP single point with band energies (20 atoms, 48 k-points, bands at 112 k-points): 10 s on 16 vCPUs (AMD EPYC).", "BLYP single point with band energies (20 atoms, 48 k-points, bands at 5 k-points): 8 s on 4 vCPUs (AMD EPYC).", "Together these used 8.7 vCPU-minutes."]}}